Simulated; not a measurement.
{"formula": "RbKPaO4", "space_group": "I4mm", "property": "magnetic ground state among collinear orders", "method": {"name": "r²SCAN", "program": "dft", "known_error": "On oxides and halides that come out as metals without a U in our tests, it told rightly whether a magnet has a net moment or is an antiferromagnet in 25 of 44, and gave moments to 32 of 38 that have no magnetic order. Its competing phases and elements may have used any of our builds. Put on one zero, their energies agreed within 0.13 meV per atom in nine of ten, but about one magnetic run in fifty ended in another state."}, "notes": ["The moments are spins alone, and a site's is that within a sphere whose radius is about 0.4 of its atom's shortest bond.", "A label such as O1 counts that element's sites, in the structure's order.", "The values with spin–orbit coupling rest on a further run, with no atom moved and the spins started along c. All the others leave it out.", "Few compounds of Pa have been made, so a missing competing phase is likelier than usual.", "Without a U, r²SCAN can turn an insulating oxide or halide with moments into a metal.", "r²SCAN can give a metal moments that are too large, or that the real one lacks, and can choose the wrong order."], "caution": "Some of these results are doubtful; see the notes after them.", "structure": {"cell": {"a": 4.424, "c": 13.671}, "sites": [["Rb", "2a", 0, 0, 0], ["K", "2a", 0, 0, 0.3011], ["Pa", "2a", 0, 0, 0.6531], ["O", "2a", 0, 0, 0.5057], ["O", "2a", 0, 0, 0.7996], ["O", "4b", 0, 0.5, 0.1554]], "relaxed_in": "r²SCAN", "starting_structure": "a calculated one from the Alexandria database"}, "values": {"magnetic_order": "ferromagnetic", "kind_of_order_is_decided_in_this_method": false, "net_moment_μB_per_formula_unit": 1.0, "magnetisation_T": 0.087, "site_moments_μB": {"Pa": 0.11, "O1": 0.27, "O2": 0.28, "O3": 0.12}, "spin_polarisation_at_fermi_level_percent": -94, "whole_band_gap_of_the_insulating_spin_eV": 3.81, "with_spin_orbit": {"sizes_of_spin_moments_μB": {"O": 0.07}, "net_spin_moment_μB_per_formula_unit": 0.38}, "without_it_on_the_same_k_points": {"sizes_of_spin_moments_μB": {"O": {"from": 0.13, "to": 0.28}}, "net_spin_moment_μB_per_formula_unit": 1.0}, "list_of_orders": [{"order": "parallel spins", "energy_meV_per_magnetic_atom": 0}, {"order": "spins opposed in all of the O1–O2 pairs at 4.21 Å and none of the O1–O1 pairs at 4.42 Å", "energy_meV_per_magnetic_atom": 0.4}, {"order": "spins opposed in half of the O1–O2 pairs at 4.21 Å and half of the O1–O1 pairs at 4.42 Å", "energy_meV_per_magnetic_atom": 2.8}]}, "ground_state": {"method": "r²SCAN", "program": "dft", "energy_above_hull_meV_per_atom": 99}, "notes_on_the_results": {"notes": ["By their coarse meshes of k-points, the list's energies can be several meV off.", "The polarisation is averaged over about 0.1 eV, and is negative since it favours the minority spin.", "The magnetic order is undecided, since the lowest states are too close to rank with confidence. One of them has opposed spins and no net moment, and the values are for another.", "This is the lowest state found from nine collinear starts. The list's distances and energies, per magnetic atom, are from rougher runs with fewer k-points, on the structure relaxed from parallel spins. With the full k-points, and relaxed only where that promised a gain, the best other state lies 0.3 meV per magnetic atom higher. The list leaves out further states, from +2.9 up. The atoms that count as magnetic here are half of the O.", "It is a half-metal, with its gap in the majority spin. The polarisation's average reaches an edge of that gap, so the polarisation isn't a half-metal's 100% in the other spin, and the crystal may only be near one.", "Spin–orbit coupling takes the ground state's density of states at the Fermi level from 0.22 to 0.45 per eV per atom."]}}